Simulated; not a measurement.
{"formula": "MgAu2Al", "space_group": "P4/mmm", "property": "plasma frequency and Fermi velocity", "method": {"name": "r²SCAN", "program": "The DFT code and BoltzTraP2 26.3.1", "known_error": "In our tests on 28 metals, its plasma frequencies missed the measured ones by 13% in the median and were mostly too high, most of all in the magnets Fe and FeSn, at 1.7 and 2.6 times the measured."}, "notes": ["BoltzTraP2 interpolated the bands from 288 irreducible k-points. The sums over the Fermi surface are at 300 K, without spin–orbit coupling. The plasma frequency is Drude's, unscreened. All electrons are taken to have one mean free path λ, which isn't calculated. Correlations that make electrons heavier are left out."], "caution": "The crystal's structure or ground state is in some doubt; see the notes after the results.", "values": {"plasma_frequency_eV": 7.92, "rms_fermi_velocity_1e5_m_per_s": 12.8, "resistivity_times_mean_free_path_1e-16_ohm_m2": 10.4, "lowest_plasma_frequency_eV": 7.13, "highest_plasma_frequency_eV": 8.29, "resistivity_times_mean_free_path_along_best_axis_1e-16_ohm_m2": 9.81, "resistivity_times_mean_free_path_along_worst_axis_1e-16_ohm_m2": 12.0}, "structure": {"cell": {"a": 3.185, "c": 6.625}, "sites": [["Mg", "1a", 0, 0, 0], ["Au", "2h", 0.5, 0.5, 0.27], ["Al", "1b", 0, 0, 0.5]], "relaxed_in": "r²SCAN", "starting_structure": "a calculated one from the Alexandria database"}, "ground_state": {"method": "r²SCAN", "program": "dft", "energy_above_hull_meV_per_atom": 62, "magnetic_order": "none"}, "notes_on_the_results": {"notes": ["The plasma frequency is 8.29 eV in the ab plane and 7.13 along c, with a root mean square of 7.92. On their own k-mesh, these sums have 0.25 states per eV and atom at the Fermi level.", "The resistivity times λ is 9.81 × 10⁻¹⁶ Ω m² in the ab plane and 12.0 along c, with a harmonic mean of 10.4.", "The remaining notes are on the crystal's structure and ground state.", "The crystal's relaxation began in space group Pmmm with 4 atoms in the primitive cell, and ended within 0.03 Å of the higher symmetry of space group P4/mmm.", "The crystal lies 62 meV per atom above another structure of this formula, one built by analogy with a form of MgAu₂Ga, in space group P6_3/mmc."]}, "run_times": {"this_property": ["r²SCAN single point with band energies, 3 runs (4 atoms, 648 k-points): from 9 s (bands at 108 k-points) to 12 s (bands at 320 k-points) on 4 vCPUs (Intel Xeon), summing to 32 s.", "BoltzTraP2, band interpolation and Boltzmann transport, 2 runs (4 atoms, 4 bands): 8 s (108 irreducible k-points) and 9 s (288 irreducible k-points) on 4 vCPUs (AMD EPYC).", "Together these used 3.3 vCPU-minutes."]}}